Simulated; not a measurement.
{"formula": "FeNi", "space_group": "C2/m", "property": "electric field gradients and quadrupole couplings", "method": {"name": "r²SCAN", "program": "our DFT code", "known_error": "In our tests on 74 crystals, none a known magnet or with a U, 83 quadrupole couplings lay typically 10% from the measured ones, but small ones can be far off, and in four salts with nearly degenerate d orbitals Fe's Mössbauer splittings were mostly 1.6 to 3 times too large."}, "notes": ["The gradients are for atoms at rest. Vzz is the tensor's principal value of largest size. A coupling is the size of eQVzz/h, for the isotope's tabulated quadrupole moment Q (Stone, IAEA, INDC(NDS)-0833, 2021).", "The gradient at Ni is less sure than the known error says. In our repeats of gradients over 0.3 × 10²¹ V/m² that passed our other checks, our DFT code's and VASP's sizes differed by over a quarter at 17 of 48 sites of Ni and 12 of 44 of Ir, against 4% of all others.", "The gradients are those of the magnetic state, whose order, uneven filling of the orbitals or slight distortion can give a site a gradient or an asymmetry that the structure's symmetry forbids. Where it makes a site's atoms differ, the largest is given. An NQR line leaves out the hyperfine field of that order, which would split it.", "The remaining notes are on the crystal's structure and ground state.", "r²SCAN puts the magnetic metals Cr, Fe and Co too low in energy beside many of their compounds, so one that has been made can seem unstable, most of all where that element is among its competing phases.", "r²SCAN can give a metal moments that are too large, or that the real one lacks, and can choose the wrong order."], "caution": "Some of these results are doubtful; see the notes after them.", "structure": {"cell": {"a": 4.221, "b": 2.603, "c": 8.366, "beta": 102.53}, "sites": [["Fe", "4i", 0.2053, 0, 0.3712], ["Ni", "4i", 0.2748, 0, 0.876]], "relaxed_in": "r²SCAN", "starting_structure": "a calculated one from the Alexandria database"}, "values": {"sites": {"Fe": {"Vzz_1e21_V_per_m2": 1.3, "asymmetry": 0.73}, "Ni": {"Vzz_1e21_V_per_m2": 1.47, "asymmetry": 0.51, "Vzz_axis": "along b (towards a neighbouring Ni)", "isotope": "61Ni", "quadrupole_coupling_size_MHz": 5.78, "highest_NQR_line_MHz": 3.01}}}, "ground_state": {"method": "r²SCAN", "program": "our DFT code", "energy_above_hull_meV_per_atom": 91, "magnetic_order": "ferromagnetic"}, "notes_on_the_results": {"notes": ["By Löwdin's projections, Ni's d orbitals hold 8.82 electrons, and dxy + dx²−y² − (dxz + dyz)/2 − dz² is +0.04, with z along the axis of Vzz. These counts move charge from anions to cations, so they compare only between sites with like neighbours, and to about 0.03 electron. A positive imbalance makes Vzz more positive, but uneven p orbitals, which aren't counted, often outweigh it.", "At Fe, a coarser mesh of k-points may change the gradient by up to a quarter, or by 0.04 × 10²¹ V/m² where it is small.", "The remaining notes are on the crystal's structure and ground state.", "The crystal lies 91 meV per atom above another structure of this formula, a measured one (COD 9010017) in space group P4/mmm."]}, "run_times": {"this_property": ["Our DFT code, r²SCAN single point with electric field gradients, 2 runs (4 atoms, spin-polarised): 81 s (8,712 k-points) and 4.6 min (25,886 k-points) on 16 vCPUs (Intel Xeon).", "Our DFT code, r²SCAN single point (4 atoms, 5,103 k-points, spin-polarised): 61 s on 16 vCPUs (Intel Xeon).", "Together these used 1.9 vCPU-hours."]}}